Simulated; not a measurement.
{"property": "formation energy and charge levels of a defect in a 2D semiconductor or insulator", "host": "monolayer PtS₂ (1T)", "formula": "PtS2", "defect": "B on a site of S", "symbol": "B_S", "series": ["Atoms on a site of S, in monolayer PtS₂, with what is put in changing", "Monolayers with B on the site of an anion, with the host changing"], "method": "Plane-wave PAW DFT in our DFT code, on a free-standing monolayer that repeats only in its plane, with no symmetry and no vibrations. r²SCAN+rVV10 made 71 rough relaxations in a cell of 36 sites at one k-point, from different sites, remade bonds, random moves and net spins, and from the lowest neutral shapes among 120 relaxations in a learned potential. The search had no starts from the learned potential PET-MAD. In 3,051 other cases its starts gave a neutral form over 0.1 eV (4% of a typical gap) below the other first starts' in 1.0%, and such a form of another defect in 2.4%. That test covered only neutral states. r²SCAN+rVV10 relaxed the lowest few at each charge in the main cell of 75 sites at Γ, and HSE06, which has no dispersion here, relaxed the lowest few of those, and each charge's shape at the next. r²SCAN+rVV10 also tried HSE06's lowest. rev-vdW-DF2 relaxed only r²SCAN+rVV10's lowest, or failing that HSE06's. Each of these three functionals has its own lattice, which is held. Forces were brought under 0.025 eV/Å. The charges from −2 to +2 were tried. The screened hybrid is a single point on HSE06's structure. It is r²SCAN with a share of exact exchange that follows the sheet's calculated screening, from 7% at short range to 100% at long range. Spin–orbit coupling is only in the values that name it, which are single points with any moment along the normal. Each listed charge's lowest state in the main cell was tested by our DFT code's search for lower electronic states. A charged cell is corrected to a lone defect by our own form of the dielectric-slab correction (after Komsa and others, Phys. Rev. X 4, 031044), with r²SCAN+rVV10's static polarisabilities and the far atoms' potentials.", "lab_check_and_known_error": "This kind missed its lab check for levels, sites and ionisation energies, and passed it for the type of doping. The levels were measured by tunnelling in Mo and W dichalcogenides on substrates, while these sheets are free, and are themselves uncertain by 0.1 to 0.35 eV. With spin–orbit shifts added, HSE06's one-electron levels missed 21 measured depths by 0.30 eV on average (14% of the gap, against a mark of 10%), mostly by being shallower, and ordered 87% of clearly different pairs rightly. Its charge transition levels missed 12 by 0.29 eV (15%), the screened hybrid's by 0.27 (14%), and both ordered only 55% rightly. HSE06 had the measured type of doping in 24 of 26 cases, and the site, shape or spin in 10 of 14, some of them measured on thicker crystals, and two hosts' ionisation energies missed by 3% on average. Before doubtful measurements were set aside those were 25 of 29, 10 of 15 and, for three hosts, 6%. No formation energy was checked against a measurement. In r²SCAN+rVV10, and mostly in Mo and W dichalcogenides, a cell about twice as large moved formation energies and levels by 0.02 eV on average (under 1% of the mean energy or gap), though a shallow carrier's can move by 0.2. In that functional VASP repeated 49 formation energies to 0.02 eV on average (0.7% of their mean size), and 99 levels to under 0.01 eV (0.3% of the gap). In 59 cases from across this kind, a search with three times the starts found an HSE06 state that was over 0.1 eV lower (4% of a typical gap) at 10 of 195 charges, by up to 0.85 eV, though at none in a Mo or W dichalcogenide.", "definitions": "A defect counts as named while its guests stay near their sites and no other atom leaves its own by most of a bond. Other defects of the same atoms, such as swaps, weren't searched in full. Charge transition levels are thermodynamic, between the lowest shapes and spins found at each charge, and include the weakly screened energy of charging a sheet in vacuum. Of the band gaps, only the screened hybrid's and G₀W₀'s have that energy too, so a level just beyond another method's edge (a negative depth) can be inside a free sheet's gap. The screened hybrid's depths can be a few tenths of an eV too large, as its gap is mostly wider than G₀W₀'s and lacks spin–orbit coupling. A substrate or a dielectric would narrow the gap, and make donors and acceptors shallower. A carrier spreads over the cell if its mean weight on the outer half of the atoms is over 60% of that on all. A charge that is only such a carrier isn't counted, and a method that doesn't hold a charge has no value for its levels. A defect that is positive at mid-gap acts as a donor, and one that is negative as an acceptor, while a neutral one may still be a deep trap. There two charges are given where a level lies within 0.1 eV, and a neutral defect's spread carrier counts as given up. The screening length is 2π times the in-plane polarisability. One-electron levels are Kohn–Sham eigenvalues above that method's valence band, aligned by the far atoms with no charge correction. They're among the ten bands on either side of the last filled one, less those that spread over the cell. Without spin or spin–orbit coupling each holds two electrons. HSE06's solid reservoirs have r²SCAN+rVV10's cells, which are scaled to its own minimum unless they hold layers, chains or molecules. In a limit that is rich in one of the host's elements, the monolayer sets the other's, and no further compound is considered. A method in which the monolayer is unstable against its elements has no such limits. Heights count from the bent sheet, and nearest atoms are in Å from the defect's middle, with z along the normal. Moments are Hirshfeld's. A small v is a vacancy.", "notes": ["HSE06 suits metals poorly, so its formation energies that rest on metallic Pt are less sure, though the levels don't rest on that. In HSE06, r²SCAN+rVV10 and rev-vdW-DF2 that metal has a cohesion of about 4.9, 6.1 and 5.9 eV an atom.", "B_S(+1) has another spin within 0.05 eV in HSE06, so its spin is undecided.", "In HSE06 the level to the charge +2 lies well inside the valence band, and isn't listed.", "In r²SCAN+rVV10 the level to the charge -2 lies well inside the conduction band, and isn't listed."], "host_values": {"lattice_constants_Å": {"HSE06": [3.525], "r²SCAN+rVV10": [3.524], "rev-vdW-DF2": [3.551]}, "bonds_in_HSE06_Å": {"Pt–S": [2.38]}, "band_gap_eV": {"HSE06": 2.69, "screened hybrid": 3.16, "r²SCAN+rVV10": 2.06, "rev-vdW-DF2": 1.76, "r²SCAN+rVV10 with spin–orbit coupling": 2.02, "G₀W₀ from r²SCAN, on HSE06's structure": 3.03}, "valence_band_from_the_vacuum_eV": {"HSE06": -7.02, "screened hybrid": -7.26, "r²SCAN+rVV10": -6.68, "rev-vdW-DF2": -6.56, "r²SCAN+rVV10 with spin–orbit coupling": -6.6}, "static_screening_length_in_r²SCAN+rVV10_Å": 37.1, "carriers_trapped_by_the_perfect_sheet": {"about": "In the same cells and methods, the sheet with no defect was searched for a pair of holes or of electrons that traps itself, from joined atoms and broken bonds, and in HSE06 for a single carrier, from a few distortions. A positive depth means that they are lower trapped than in the band, and a negative one that the state is metastable. No barrier to trapping was calculated, and none of this was checked against a measurement.", "states": [{"carriers": "an electron", "structure_in_HSE06": "No bond is made or broken. The largest moment is 0.37 μB, on Pt.", "transition": "(0/-1)", "below_the_conduction_band_eV": {"HSE06": -0.29, "screened hybrid": 0.0}}, {"carriers": "a hole", "structure_in_HSE06": "No bond is made or broken. The largest moment is 0.27 μB, on S.", "transition": "(+1/0)", "above_the_valence_band_eV": {"HSE06": -0.38}}]}, "formation_energy_eV_per_formula_unit": {"HSE06": -1.43, "r²SCAN+rVV10": -1.1, "rev-vdW-DF2": -0.99}}, "formation_energy_when_neutral_eV": {"from α-B and α-S": {"HSE06": 2.61, "r²SCAN+rVV10": 2.51, "rev-vdW-DF2": 2.36}, "on the two limits": "They are lower bounds, since a guest's own compounds with the host's elements may form first, which can raise them by several eV.", "Pt-rich, with B from α-B": {"HSE06": 1.9, "r²SCAN+rVV10": 1.96, "rev-vdW-DF2": 1.87}, "S-rich, with B from α-B": {"HSE06": 2.61, "r²SCAN+rVV10": 2.51, "rev-vdW-DF2": 2.36}}, "charge_with_the_Fermi_level_at_mid_gap": {"HSE06": "-1", "screened hybrid": "0 or -1", "r²SCAN+rVV10": "0 or -1", "rev-vdW-DF2": "0 or -1"}, "charges_stable_within_the_gap": {"HSE06": [1, 0, -1], "screened hybrid": [1, 0, -1]}, "charge_transition_levels": [{"transition": "(+1/0)", "from_the_vacuum_eV": {"HSE06": -6.72, "screened hybrid": -6.68, "r²SCAN+rVV10": -6.59, "rev-vdW-DF2": -6.56, "r²SCAN+rVV10 with spin–orbit coupling": -6.6}, "above_the_valence_band_eV": {"HSE06": 0.29, "screened hybrid": 0.59, "r²SCAN+rVV10": 0.09, "rev-vdW-DF2": 0.0, "r²SCAN+rVV10 with spin–orbit coupling": 0.0}, "below_the_conduction_band_eV": {"HSE06": 2.39, "screened hybrid": 2.57, "r²SCAN+rVV10": 1.98, "rev-vdW-DF2": 1.76, "r²SCAN+rVV10 with spin–orbit coupling": 2.01}}, {"transition": "(0/-1)", "from_the_vacuum_eV": {"HSE06": -5.83, "screened hybrid": -5.77, "r²SCAN+rVV10": -5.66, "rev-vdW-DF2": -5.63, "r²SCAN+rVV10 with spin–orbit coupling": -5.63}, "above_the_valence_band_eV": {"HSE06": 1.19, "screened hybrid": 1.5, "r²SCAN+rVV10": 1.02, "rev-vdW-DF2": 0.93, "r²SCAN+rVV10 with spin–orbit coupling": 0.96}, "below_the_conduction_band_eV": {"HSE06": 1.5, "screened hybrid": 1.67, "r²SCAN+rVV10": 1.04, "rev-vdW-DF2": 0.83, "r²SCAN+rVV10 with spin–orbit coupling": 1.05}}], "agreement_of_the_methods": "HSE06, r²SCAN+rVV10 and rev-vdW-DF2 agree on the sign of the formation energy from the elements, and span 0.25 eV, or 10% of the largest. HSE06, screened hybrid, r²SCAN+rVV10 and rev-vdW-DF2 agree on its charge at mid-gap, though a level lies close to there. From the vacuum, the 4 functionals' (+1/0) levels span 0.16 eV, or 6% of HSE06's gap. From the vacuum, the 4 functionals' (0/-1) levels span 0.20 eV, or 7% of HSE06's gap.", "states": [{"charge": 1, "method": "HSE06", "net_spin_μB": 2, "structure": "One B lies 0.82 Å inwards from a site of S, with 3 Pt at 2.05 Å.", "largest_moments_μB": ["S 0.32", "S 0.32", "S 0.32", "B 0.13", "Pt 0.10", "Pt 0.10", "Pt 0.10"], "Bader_charges_e": ["B +0.83"], "one_electron_levels_in_the_gap_eV": {"HSE06": ["2.67: up, empty, 57% on S, 40% on Pt", "0.92 (×2): down, empty, 65% on S, 25% on Pt, 10% on B", "2.68: down, empty, 57% on S, 39% on Pt"], "r²SCAN+rVV10 with spin–orbit coupling": ["0.04: filled", "0.40: empty", "0.49: empty", "2.01 (×2): empty"]}, "charge_correction_eV": 0.78, "nearest_atoms": ["B 0.00 0.00 0.35", "Pt -1.74 1.00 -0.06", "Pt 1.74 1.00 -0.06", "Pt 0.00 -2.01 -0.06", "S 1.77 -1.02 -1.31", "S -1.77 -1.02 -1.31", "S 0.00 2.05 -1.31", "S -1.75 3.01 1.19", "S 1.73 -3.02 1.19", "S 3.48 0.01 1.19", "S 1.75 3.01 1.19", "S -1.73 -3.02 1.19", "S -3.48 0.01 1.19"], "next_states_found": [{"higher_by_eV": {"HSE06": 0.03}, "net_spin_μB": 0, "structure": "One B lies 0.70 Å inwards and 0.47 Å sideways from a site of S, with 3 Pt at 1.94 (×2) and 2.55 Å."}]}, {"charge": 0, "method": "HSE06", "net_spin_μB": 1, "structure": "One B lies 0.76 Å inwards and 0.12 Å sideways from a site of S, with 3 Pt at 2.00, 2.04 and 2.14 Å.", "largest_moments_μB": ["S 0.32", "S 0.13", "Pt 0.10", "B 0.07", "Pt 0.06"], "Bader_charges_e": ["B +0.76"], "one_electron_levels_in_the_gap_eV": {"HSE06": ["0.24: up, filled, 66% on S, 26% on Pt, 8% on B", "0.31: up, filled, 70% on S, 22% on Pt, 8% on B", "0.46: down, filled, 69% on S, 22% on Pt, 9% on B", "1.08: down, empty, 62% on S, 27% on Pt, 11% on B"], "r²SCAN+rVV10 with spin–orbit coupling": ["0.22: filled", "0.30: filled", "0.36: filled", "0.62: empty"]}, "nearest_atoms": ["B 0.00 0.00 0.39", "Pt -0.09 -1.93 -0.12", "Pt 1.63 1.12 -0.10", "Pt -1.78 1.10 -0.09", "S 1.68 -0.92 -1.34", "S -1.86 -0.92 -1.34", "S -0.09 2.17 -1.35", "S 1.64 -2.94 1.14", "S -3.53 0.09 1.17", "S 3.38 0.11 1.15", "S -1.80 3.10 1.16", "S 1.66 3.12 1.15", "S -1.81 -2.95 1.14"]}, {"charge": -1, "method": "HSE06", "net_spin_μB": 0, "structure": "One B lies 0.76 Å inwards from a site of S, with 3 Pt at 2.05 Å.", "Bader_charges_e": ["B +0.82"], "one_electron_levels_in_the_gap_eV": {"HSE06": ["0.58 (×2): filled, 67% on S, 23% on Pt, 9% on B"], "r²SCAN+rVV10 with spin–orbit coupling": ["0.05 (×2): filled", "0.49 (×2): filled", "0.60 (×2): filled"]}, "charge_correction_eV": 0.77, "nearest_atoms": ["B 0.00 0.00 0.36", "Pt -1.72 0.99 -0.14", "Pt 0.00 -1.99 -0.14", "Pt 1.72 0.99 -0.14", "S 1.78 -1.03 -1.37", "S 0.00 2.05 -1.37", "S -1.78 -1.03 -1.37", "S -1.74 3.00 1.12", "S 1.73 -3.01 1.12", "S 3.47 0.01 1.12", "S 1.74 3.00 1.12", "S -1.73 -3.01 1.12", "S -3.47 0.01 1.12"]}], "lowest_neutral_shapes_of_the_search": [{"method": "r²SCAN+rVV10, roughly, in the small cell", "above_the_lowest_eV": 0.0, "net_spin_μB": 1, "structure": "One B lies 0.73 Å inwards and 0.08 Å sideways from a site of S, with 3 Pt at 2.02 (×2) and 2.13 Å."}, {"method": "r²SCAN+rVV10, roughly, in the small cell", "above_the_lowest_eV": 1.35, "net_spin_μB": 1, "structure": "One S lies 0.39 Å outwards and 0.99 Å sideways from a site of S, with 1 B at 1.87 Å and 2 Pt at 2.42 and 2.49 Å. From it, that site's other neighbours are 1 Pt at 3.44 Å. One B lies 0.30 Å inwards and 0.97 Å sideways from a site of S, with 1 S at 1.87 Å and 2 Pt at 2.01 and 2.03 Å. From it, that site's other neighbours are 1 Pt at 3.15 Å. Those two sites are 3.52 Å apart, in one plane of atoms."}], "run_times": ["r²SCAN+rVV10 single point in our DFT code (36 atoms): 13 s on 4 vCPUs (AMD EPYC).", "r²SCAN+rVV10 rough relaxations of the search, up to eight in turn, in our DFT code, 16 runs (36 atoms): 27 to 847 s each on 4 vCPUs (AMD EPYC 9755).", "relaxations with a learned potential, and not DFT (36 atoms): 6 s on one shared H100.", "r²SCAN+rVV10 single point in our DFT code, 6 runs (75 atoms): 23 to 121 s each on 16 vCPUs (AMD EPYC, AMD EPYC 9755).", "r²SCAN+rVV10 relaxation in our DFT code, 11 runs (75 atoms): 72 to 252 s each on 16 vCPUs (AMD EPYC 9755, Intel Xeon 6975P-C).", "HSE06 single point in our DFT code (75 atoms): 12 s on one H200.", "HSE06 relaxation in our DFT code, 11 runs (75 atoms): 11 to 36 s each on one H100.", "HSE06 search for a lower electronic state in our DFT code, 6 runs (75 atoms): 19 to 32 s each on one H100.", "r²SCAN+rVV10 search for a lower electronic state in our DFT code, 5 runs (75 atoms): 207 to 402 s each on 16 vCPUs (AMD EPYC 9755).", "screened hybrid single point in our DFT code (75 atoms): 20 s on one H200.", "screened hybrid single point with a search for a lower electronic state in our DFT code, 4 runs (75 atoms): 30 to 82 s each on one H100.", "rev-vdW-DF2 single point in our DFT code (75 atoms): 12 s on 16 vCPUs (AMD EPYC).", "rev-vdW-DF2 relaxation with a search for a lower electronic state in our DFT code, 4 runs (75 atoms): 68 to 164 s each on 16 vCPUs (AMD EPYC 9755).", "r²SCAN+rVV10 spin–orbit single point in our DFT code (75 atoms): 12 s on one H200.", "r²SCAN+rVV10 spin–orbit single point with a search for a lower electronic state in our DFT code, 4 runs (75 atoms): 14 to 39 s each on one H100."]}